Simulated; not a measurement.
{"title": "A matched pair for the selective deposition of Ru: Ru(tmm)(CO)₃, with HCOOH as the inhibitor, on Ru(0001) and on SiO₂", "precursor": "Ru(tmm)(CO)₃ [tricarbonyl(trimethylenemethane)ruthenium]", "inhibitor": "HCOOH [formic acid]", "co-reactant": "H₂ [hydrogen]", "series": ["Selective deposition: Ru(tmm)(CO)₃ [tricarbonyl(trimethylenemethane)ruthenium], after each inhibitor, on two surfaces. The first is bare Ru(0001), and the second is amorphous SiO₂ with 4.1 OH per nm²"], "method": "Plane-wave PAW DFT, on periodic slabs. Learned potentials quenched any glass and proposed the poses and paths, and r²SCAN+rVV10 refined the lowest, so it gives the structures, bond lengths and charges. The other functionals' energies are single points on those structures, with hybrids only where the slab has a gap. A lower pose or path may exist, and only a few sorts of first reaction were searched. On a layer those were up to three sorts at what is left of the surface, and one attack on the inhibitor.", "known_errors": "Such calculations failed our test of whether they predict a measured selectivity. A kinetic rule, which we fixed beforehand, turned their energies into a call of growth on one surface, on the other, or with no selectivity. It was right for 22 of 50 published cases (44%), where always saying “no selectivity” is right for 25. Of the 25 selective cases it got 6 and had 3 backwards, and it called 9 of the other 25 selective. Where all the functionals agreed it was right for 19 of 38. On 24 further cases it got 11, as does that same guess. This tests the slabs, the energies and that rule together, and says nothing of any one energy's accuracy. The simpler comparisons of rates that are given here weren't tested themselves, and neither they nor the methods' agreement should be read as a forecast of whether or where a film grows. Each surface is one small, ideal patch, which is taken to stay as it is. A rate is that of the most reactive site that was found, however scarce, so a face with few such sites can seem as reactive as one with many. Steps, grain boundaries, dirt, later reactions, the precursor's decomposition in the gas and the growth of nuclei are left out, so a ratio of first steps' rates isn't a film's selectivity. This method's transition states missed our check against measurements: r²SCAN+rVV10 put 18 of 19, mostly of small molecules on silicon and metals, lower against the gas than experiments do, and was off by 0.38 eV on average (76% of their mean size, or 3.7 decades in a rate at 250 °C), and rev-vdW-DF2 by 0.30 eV (59%). A second check judged r²SCAN+rVV10's mean errors by pass marks that we fixed beforehand. Its measurements are mostly of small molecules, and its desorptions mostly of weakly bound ones, near 200 K. The 55 free-energy barriers to desorption from metals were 22% off, mostly too high, which passes, but is no better than guessing one value for all (rev-vdW-DF2 was 30% off, mostly too low, and misses). Without Au and Ag r²SCAN+rVV10's error is 32%, which would miss. The 31 on bare oxides and graphite were 18% off, which passes (rev-vdW-DF2 was 29% off, and misses). The 20 prefactors of desorption were 1.5 decades off, mostly too high, which only just passes, but is no better than guessing one value for all. The 16 free-energy barriers to a first reaction on metals were 26% off, mostly too low, which misses (rev-vdW-DF2 was 26% off, mostly too low, and misses). The 14 free-energy barriers to a layer's decomposition on metals were 51% off, mostly too high, which misses, and is no better than guessing one value for all (rev-vdW-DF2 was 50% off, and misses). The worst was four times too high, in a perfect layer that left its fragments no free site, and 3 more layers gave no value. The 10 chances that a precursor reacts at a collision were 4.2 decades off, too high in 8, which misses, and is no better than guessing one value for all (rev-vdW-DF2 was 4.0 decades off, too high in 8, and misses). About half of those references are our estimates from the dose that saturates a face, whereas the calculation is for its best site. The 12 chances that H₂ or CH₄ reacts at a collision with a metal were 1.6 decades off, too high in 12, which passes (rev-vdW-DF2 was 1.0 decades off, too high in 10, and passes). The 43 full layers' densities were 27% off, which misses. On metals the outcome was right for 42 of 43 molecules that react on heating, and 18 of 27 that leave whole, which misses. Another 5 of its slowest cases hadn't ended. No rate was checked for a precursor of Mo, Ru or Hf, on a native oxide, or for any precursor on a layer. The SiO₂ slab isn't in its lowest form. The values here count from the slab as it was prepared, unless they say otherwise.", "definitions": "Energies are electronic ones, in eV, with no zero-point term. A binding energy, a top and a reaction energy count from the surface and the molecule apart, and are negative where they lie lower. A reaction's top is its highest saddle, or what stands in for one, and its products may lie higher still. Its barrier is that top above the whole molecule's bound state, as it's given. No barrier was searched between that state and the gas or a path's start, so the desorption barrier is taken as the binding's size. A reaction's values are those of the site where its path was followed, and its product may lie lower at another. A table of the fastest reaction's rates takes each method's own fastest at each temperature. But on a layer each reaction's way in from the gas was followed too, and gives the top where it's the harder step. A layer's loss counts from the intact layer, with any co-reactant apart. It's that of one of the better-held molecules, so a weaker one may go sooner, and the last ones later. A method that has no value for it is given r²SCAN+rVV10's in the fates. Those and the uptakes are a freshly dosed layer's, before any co-reactant. A star marks what is bound to the surface, and ·H a molecule or ligand that has taken up a hydrogen.", "rates": {"about": "Rates are by transition-state theory, from each named method's energies on r²SCAN+rVV10's structures, with a value for each temperature. The spread is the range of the methods' logarithms. rev-vdW-DF2 and optB88-vdW are close kin, so their agreement shows little. Gases are ideal, with their translation, rigid rotation, symmetry number and spin. Calculated vibrations are r²SCAN+rVV10's harmonic ones, of the whole molecule and of the surface's light atoms that it engages. A small imaginary one counts as real, and any under 50 cm⁻¹ is raised to that. Estimated vibrations come from a rule of ours, which turns a gas's rigid motions into soft vibrations and is fitted to calculated ones, so their prefactors are only typical ones. On 919 calculated states, most of them outside that fit, it misses the free energy's thermal part by 12% on average (about 13-fold in a rate at 280 °C), and by far more with bulky ligands, so it's shifted to match a like calculated state where there is one. For a bulky precursor that is bonded or reacting on an insulator's layer, that shift instead comes from fits of ours to how tightly its structure is held, made on about 4,000 calculated states. With each face left out in turn, they miss those states' thermal part by 5% on average (about threefold in a rate at 250 °C). They're less sure in the most crowded states, and at a top that is no saddle. On a conductor's layer the same fits are used, and are less sure, since they were made on insulators. They're corrected there by half of their mean miss on the clean face, for that precursor or else for others. Every site is taken to cover 0.2 nm², to match the calculated one, to ignore its neighbours and to trap each molecule that strikes it while it's empty. Desorption follows from that by detailed balance. “At once” marks a constant over kT/h, about 10¹³ s⁻¹, where this theory fails and no spread is given. A reaction's rate is how fast an unreacted site is converted for good, if that were its only reaction. A product can fall back until its by-product leaves, or until a further step uses it up, which is assumed to take a second. Only the time that a site spends unreacted is counted, so a rate can exceed that step's. A layer's group that leaves as a molecule counts as lost only once it's in the gas. An H atom that splits off an arriving molecule on a metal is assumed not to return. The rate includes the wait for a molecule, so it can't exceed the collisions, and methods that all reach that limit may still differ on the barrier. Tunnelling, other conformers and a weakly bound molecule's free gliding are left out, so the spread isn't the whole error. These are single steps on an ideal face, and not rates of growth.", "celsius": [150, 250, 350], "pressures_Pa": {"precursor": 10, "inhibitor": 100, "co-reactant": 100}}, "surfaces": {"Ru(0001)": {"is": "bare Ru(0001)", "work_function_eV": {"r²SCAN+rVV10": 5.15}}, "SiO₂": {"is": "amorphous SiO₂ with 4.1 OH per nm²", "note": "This is one patch of 1.5 nm² of one glass, whose sites differ from each other and from other patches'. It has strained small rings, and hollows about 5 Å deep.", "its_form_here": "These are the values of another form of the surface, 0.02 eV below the prepared one in r²SCAN+rVV10, to which it relaxed once a molecule was taken off.", "slab's_band_edges_from_the_vacuum_eV": {"r²SCAN+rVV10": {"highest_filled": -7.92, "lowest_empty": -1.73}, "HSE06-D3(BJ)": {"highest_filled": -8.86, "lowest_empty": -1.55}}}}, "precursor_on_the_clean_surfaces": {"Ru(0001)": {"cell": "1.01 nm², 64 atoms before the gas, 3×3 k-points and 540 eV", "doubts": ["Some of these results are doubtful; see the notes after them."], "whole_molecule": {"held_by": "10 bonds between its C and the face's Ru, 3 bonds between its Ru and the face's Ru and 1 bond between its O and the face's Ru", "shortest_distances_Å": {"its C to the face's Ru": 2.0, "its Ru to the face's Ru": 2.66, "its O to the face's Ru": 2.19}, "its_most_stretched_bond": "Ru–C, by 61%", "bader_charge_of_the_bound_molecule_e": -1.39, "binding_energy_eV": {"r²SCAN+rVV10": -4.17, "rev-vdW-DF2": -3.54, "optB88-vdW": -3.2, "spread": "0.97 eV (23%)"}, "vibrations": "calculated", "desorption": {"log10_prefactor_per_second_at_250_C": 18.9, "log10_rate_constant_per_second": {"r²SCAN+rVV10": [-32.3, -22.5, -15.8], "rev-vdW-DF2": [-24.7, -16.3, -10.7], "optB88-vdW": [-20.7, -13.1, -8.0], "spread": [11.6, 9.4, 7.8]}}}, "fastest_reaction_by_r²SCAN+rVV10_at_250_C": {"equation": "Ru(tmm)(CO)₃ → C₇H₅O₃Ru* + H*, by C–H scission", "doubts": ["Its top is the highest structure on the lowest way through all that DFT's search calculated, and may be no true saddle.", "Some of these results are doubtful; see the notes after them."], "sort": "scission of one of its C–H bonds", "lengths_at_its_top_Å": {"C–H, parting": 1.57}, "bader_charge_of_the_gas's_atoms_at_its_end_e": -1.74, "reaction_energy_eV": {"r²SCAN+rVV10": -4.55, "rev-vdW-DF2": -3.88, "optB88-vdW": -3.49, "spread": "1.06 eV (23%)"}, "vibrations": "calculated", "log10_prefactor_per_second_at_250_C": 13.1, "notes_on_the_results": {"doubts": ["An approximate top stands in for its transition state, so its rate is rough."]}}, "other_reactions": [{"equation": "Ru(tmm)(CO)₃ → Ru(tmm)(CO)₂* + CO*", "doubts": ["Some of these results are doubtful; see the notes after them."], "r²SCAN+rVV10": {"reaction_energy_eV": -4.26}, "notes_on_the_results": {"doubts": ["At 250 °C its product mostly falls back.", "Its top has no imaginary vibration among the atoms that were moved, so it's very flat, or needs more of the face to move.", "Its reaction energy is that of a lower form of the product, to which no way was calculated."]}}], "notes_on_the_results": {"doubts": ["The bound molecule has a bond far longer than in the gas (Ru–C, by 61%), so it's only loosely called whole. Its binding, and the barriers that count from it, are those of a molecule that has already opened or partly come apart."]}}, "SiO₂": {"cell": "1.45 nm², 101 atoms before the gas, 1×1 k-points and 540 eV", "whole_molecule": {"held_by": "1 hydrogen bond between its O and the face's H", "shortest_distances_Å": {"its O to the face's H": 2.04}, "bader_charge_of_the_bound_molecule_e": 0.04, "binding_energy_eV": {"r²SCAN+rVV10": -0.86, "rev-vdW-DF2": -0.73, "optB88-vdW": -1.06, "HSE06-D3(BJ)": -0.93, "ωB97M-V": -0.89, "spread": "0.33 eV (38%)"}, "vibrations": "calculated", "desorption": {"log10_prefactor_per_second_at_250_C": 17.6, "log10_rate_constant_per_second": {"r²SCAN+rVV10": [8.8, 10.5, 11.6], "rev-vdW-DF2": [10.3, 11.7, 12.7], "optB88-vdW": [6.3, 8.5, 9.9], "HSE06-D3(BJ)": [9.8, 11.0], "ωB97M-V": [8.4, 10.2, 11.4]}}}, "fastest_reaction_by_r²SCAN+rVV10_at_250_C": {"equation": "O–H* + Ru(tmm)(CO)₃ → O–Ru(CO)₃(tmm·H)*", "doubts": ["Some of these results are doubtful; see the notes after them."], "sort": "addition of the face's O–H to its tmm ligand and its Ru", "lengths_at_its_top_Å": {"O–H, parting": 1.51, "H–C, forming": 1.3, "Ru–O, forming": 3.41}, "bader_charge_of_the_gas's_atoms_at_its_end_e": 0.73, "reaction_energy_eV": {"r²SCAN+rVV10": -1.23, "rev-vdW-DF2": -1.05, "optB88-vdW": -1.39, "HSE06-D3(BJ)": -1.19, "ωB97M-V": -1.33, "spread": "0.34 eV (28%)"}, "vibrations": "calculated", "log10_prefactor_per_second_at_250_C": 12.0, "notes_on_the_results": {"doubts": ["By r²SCAN+rVV10 at 250 °C its product mostly falls back, so its rate rests on the assumed further step, and would be higher if that is quicker.", "Its reaction energy is that of a lower form of the product, to which no way was calculated."]}}, "other_reactions": [{"equation": "Ru(tmm)(CO)₃ → Ru(tmm)(CO)₂* + CO", "doubts": ["Some of these results are doubtful; see the notes after them."], "r²SCAN+rVV10": {"reaction_energy_with_the_by_product_in_the_gas_eV": 0.93}, "notes_on_the_results": {"doubts": ["Its saddle is very loose, or another motion's."]}}]}}, "inhibitor_on_the_clean_surfaces": {"Ru(0001)": {"cell": "1.01 nm², 64 atoms before the gas, 3×3 k-points and 540 eV", "whole_molecule": {"held_by": "1 bond between its O and the face's Ru", "shortest_distances_Å": {"its O to the face's Ru": 2.16}, "its_most_stretched_bond": "O–H, by 4%", "bader_charge_of_the_bound_molecule_e": -0.06, "binding_energy_eV": {"r²SCAN+rVV10": -1.01, "rev-vdW-DF2": -0.82, "optB88-vdW": -0.84, "spread": "0.19 eV (19%)"}, "vibrations": "calculated", "desorption": {"log10_prefactor_per_second_at_250_C": 16.7, "log10_rate_constant_per_second": {"r²SCAN+rVV10": [5.4, 7.6, 9.0], "rev-vdW-DF2": [7.6, 9.3, 10.5], "optB88-vdW": [7.4, 9.2, 10.4], "spread": [2.2, 1.7, 1.5]}}}, "fastest_reaction_by_r²SCAN+rVV10_at_250_C": {"equation": "HCOOH → O₂CH* + H*, by O–H scission", "sort": "scission of its O–H bond", "lengths_at_its_top_Å": {"O–H, parting": 1.43}, "bader_charge_of_the_gas's_atoms_at_its_end_e": -0.89, "reaction_energy_eV": {"r²SCAN+rVV10": -2.14, "rev-vdW-DF2": -1.81, "optB88-vdW": -1.82, "spread": "0.33 eV (15%)"}, "vibrations": "calculated and estimated", "log10_prefactor_per_second_at_250_C": 13.4}, "other_reactions": [{"equation": "HCOOH → CHO₂* + H*, by C–H scission", "doubts": ["Some of these results are doubtful; see the notes after them."], "r²SCAN+rVV10": {"reaction_energy_eV": -1.74}, "notes_on_the_results": {"doubts": ["Another proposed path, which might be lower, came to nothing in DFT.", "Its saddle is very loose, or another motion's.", "Its reaction energy is that of a lower form of the product, to which no way was calculated."]}}]}, "SiO₂": {"cell": "1.45 nm², 101 atoms before the gas, 1×1 k-points and 540 eV", "whole_molecule": {"held_by": "2 hydrogen bonds between its O and the face's H and 1 hydrogen bond between its H and the face's O", "shortest_distances_Å": {"its O to the face's H": 1.73, "its H to the face's O": 1.77}, "bader_charge_of_the_bound_molecule_e": 0.01, "binding_energy_eV": {"r²SCAN+rVV10": -0.91, "rev-vdW-DF2": -0.85, "optB88-vdW": -0.94, "HSE06-D3(BJ)": -0.9, "ωB97M-V": -0.86, "spread": "0.09 eV (10%)"}, "vibrations": "calculated", "desorption": {"log10_prefactor_per_second_at_250_C": 17.3, "log10_rate_constant_per_second": {"r²SCAN+rVV10": [7.7, 9.5, 10.8], "rev-vdW-DF2": [8.5, 10.2, 11.3], "optB88-vdW": [7.4, 9.3, 10.6], "HSE06-D3(BJ)": [7.8, 9.7, 10.9], "ωB97M-V": [8.3, 10.0, 11.2], "spread": [1.1, 0.9, 0.7]}}}, "fastest_reaction_by_r²SCAN+rVV10_at_250_C": {"equation": "OH* + HCOOH → O₂CH* + H₂O", "doubts": ["Some of these results are doubtful; see the notes after them."], "sort": "condensation of its O–H with the face's O–H group", "lengths_at_its_top_Å": {"O–H, parting": 2.95, "Si–O, parting": 2.04, "H–O, forming": 0.96, "Si–O, forming": 1.71}, "reaction_energy_with_the_by_product_in_the_gas_eV": {"r²SCAN+rVV10": 0.1, "optB88-vdW": 0.08, "HSE06-D3(BJ)": 0.09, "ωB97M-V": 0.07}, "the_same_with_the_product_settled_to_a_lower_form_which_the_rates_do_not_use_eV": {"r²SCAN+rVV10": -0.04, "rev-vdW-DF2": -0.03, "optB88-vdW": -0.08, "HSE06-D3(BJ)": -0.06, "ωB97M-V": -0.05, "spread": "0.05 eV"}, "desorption_barrier_of_the_by_product_eV": {"r²SCAN+rVV10": 0.57, "rev-vdW-DF2": 0.52, "optB88-vdW": 0.57, "HSE06-D3(BJ)": 0.54, "ωB97M-V": 0.49, "spread": "0.08 eV (14%)"}, "vibrations": "calculated and estimated", "log10_prefactor_per_second_at_250_C": 11.9, "notes_on_the_results": {"doubts": ["A stretch of its way has no located saddle, and a higher one may lie there.", "Its top has no imaginary vibration among the atoms that were moved, so it's very flat, or needs more of the face to move."]}}, "other_reactions": [{"equation": "HCOOH → O₂CH* + H*, by O–H scission, opening one of the face's Si–O bonds", "doubts": ["Some of these results are doubtful; see the notes after them."], "r²SCAN+rVV10": {"reaction_energy_eV": -1.07}, "notes_on_the_results": {"doubts": ["A path with a saddle 0.11 eV lower was passed over, for its poorer product or its other stages.", "Its reaction energy is that of a lower form of the product, to which no way was calculated."]}}]}}, "inhibitor_layers": {"Ru(0001)": {"form": "a layer of CHO₂ from HCOOH, held by O–Ru bonds (HCOOH → CHO₂* + ½ H₂)", "height_Å": 3.7, "bonds_to_the_face": {"O–Ru": {"for_each_molecule": 2.0, "mean_Å": 2.08}}, "share_of_the_face_hidden_from_above": 0.96, "widest_opening_from_above_Å": 1.5, "widest_opening_with_one_missing_Å": 2.2, "energy_of_adding_the_first_eV": {"r²SCAN+rVV10": -1.51, "rev-vdW-DF2": -1.3, "optB88-vdW": -1.38, "spread": "0.21 eV (14%)"}, "loss_by_heat": {"equation": "CHO₂* → H* + CO₂", "doubts": ["Some of these results are doubtful; see the notes after them."], "reaction_energy_with_the_by_product_in_the_gas_eV": {"rev-vdW-DF2": 0.89, "optB88-vdW": 0.99}, "vibrations": "calculated", "log10_rate_per_molecule_per_second": {"rev-vdW-DF2": [3.7, 5.5, 6.8], "optB88-vdW": [1.8, 3.9]}, "notes_on_the_results": {"doubts": ["A stretch of its way has no located saddle, and a higher one may lie there."]}}, "loss_by_H₂": {"equation": "CHO₂* + H₂ → HCOOH + H*", "reaction_energy_with_the_by_product_in_the_gas_eV": {"rev-vdW-DF2": 0.87, "optB88-vdW": 1.02}, "vibrations": "calculated", "log10_rate_per_molecule_per_second": {"rev-vdW-DF2": [-4.6, -3.1], "optB88-vdW": [-5.6, -3.9, -2.8]}}}, "SiO₂": {"form": "a layer of CHO₂ from HCOOH, held by O–Si bonds, in place of some of the face's OH (HCOOH + OH* → CHO₂* + H₂O)", "molecules_in_the_cell": 6, "molecules_per_nm2": 4.1, "height_Å": 1.2, "bonds_to_the_face": {"O–Si": {"for_each_molecule": 1.0, "mean_Å": 1.65}}, "share_of_the_face_hidden_from_above": 0.53, "widest_opening_from_above_Å": 4.7, "widest_opening_with_one_missing_Å": 4.8, "energy_of_adding_the_first_eV": {"r²SCAN+rVV10": -0.04, "rev-vdW-DF2": -0.04, "optB88-vdW": -0.08, "HSE06-D3(BJ)": -0.06, "ωB97M-V": -0.05, "spread": "0.04 eV"}, "loss_by_H₂": {"equation": "CHO₂* + H₂ → HCOOH + H*", "doubts": ["Some of these results are doubtful; see the notes after them."], "reaction_energy_with_the_by_product_in_the_gas_eV": {"r²SCAN+rVV10": 0.97, "rev-vdW-DF2": 0.84, "optB88-vdW": 0.99, "HSE06-D3(BJ)": 0.83, "ωB97M-V": 0.93, "spread": "0.16 eV (16%)"}, "vibrations": "calculated", "log10_rate_per_molecule_per_second": {"r²SCAN+rVV10": [-10.0, -7.6, -5.9], "rev-vdW-DF2": [-10.8, -8.2, -6.5], "optB88-vdW": [-11.8, -9.0, -7.1], "HSE06-D3(BJ)": [-11.0, -8.3, -6.6], "ωB97M-V": [-12.4, -9.5, -7.6], "spread": [2.4, 1.9, 1.7]}, "notes_on_the_results": {"doubts": ["The layer is crowded, in that its weakest molecule gains 0.6 eV less than a lone one in r²SCAN+rVV10. Any one molecule's loss can relieve that, so a fast loss may only thin the layer."]}}, "notes_on_the_results": {"doubts": ["At 200 °C, with the inhibitor at 100 Pa and what it gives off at 0.1 Pa, this layer's free energy is about 0.8 eV a cell above that of a layer of 2 molecules, by r²SCAN+rVV10 and a lone molecule's thermal terms. So it would fill only with more of the inhibitor, or less of that gas."]}}}, "precursor_on_a_full_layer": {"Ru(0001)": {"note": "These take the layer as given, though r²SCAN+rVV10 doesn't show it to stay at 150 or 250 or 350 °C.", "cell": "1.57 nm², with 148 atoms in the slab and its layer, 2×2 k-points and a cutoff of 540 eV", "whole_molecule": {"held_by": "no bond or hydrogen bond, going by distances", "shortest_distances_Å": {"its C to an inhibitor's H": 2.5}, "height_of_its_Ru_above_the_undisturbed_layer's_highest_heavy_atom_Å": 4.0, "bader_charge_of_the_bound_molecule_e": 0.0, "binding_energy_eV": {"r²SCAN+rVV10": -0.61, "rev-vdW-DF2": -0.5, "optB88-vdW": -0.69, "spread": "0.19 eV (31%)"}, "vibrations": "estimated", "desorption": {"log10_prefactor_per_second_at_250_C": 17.6, "log10_rate_constant_per_second": {"r²SCAN+rVV10": [11.6, 12.8, "at once"], "rev-vdW-DF2": [12.9, "at once", "at once"], "optB88-vdW": [10.7, 12.0, 12.9], "spread": [2.2, null, null]}}}, "fastest_reaction_by_r²SCAN+rVV10_at_250_C": {"equation": "Ru(tmm)(CO)₃ → Ru(tmm)(CO)₂* + CO*", "doubts": ["Some of these results are doubtful; see the notes after them."], "sort": "scission of its Ru–CO bond", "lengths_at_its_top_Å": {"Ru–C, parting": 3.11}, "reaction_energy_eV": {"r²SCAN+rVV10": -0.05, "rev-vdW-DF2": 0.28, "optB88-vdW": 0.11, "spread": "0.33 eV"}, "vibrations": "estimated", "log10_prefactor_per_second_at_250_C": 13.1, "notes_on_the_results": {"doubts": ["The search moved inhibitors by up to 2.5 Å across the face, and the energies include that. No barrier to those moves was calculated, so the layer may block more than this shows."]}}, "other_reactions": [{"equation": "Ru(tmm)(CO)₃ → C₇H₅O₃Ru* + H*, by C–H scission", "doubts": ["Its way in between the inhibitors wasn't followed all the way from the gas, and may have a higher point.", "Some of these results are doubtful; see the notes after them."], "r²SCAN+rVV10": {"reaction_energy_eV": 2.28}, "notes_on_the_results": {"doubts": ["Its saddle wasn't followed down to the reactants and the products.", "The search moved inhibitors by up to 1.8 Å across the face, and the energies include that. No barrier to those moves was calculated, so the layer may block more than this shows."]}}, {"equation": "[CHO₂]* + Ru(tmm)(CO)₃ → [CHO₂]Ru(tmm)(CO)₂* + CO, where the inhibitor's group is in square brackets", "doubts": ["Some of these results are doubtful; see the notes after them."], "r²SCAN+rVV10": {"reaction_energy_with_the_by_product_in_the_gas_eV": 1.38}, "notes_on_the_results": {"doubts": ["Its saddle wasn't followed down to the reactants and the products."]}}]}, "SiO₂": {"cell": "1.45 nm², with 113 atoms in the slab and its layer, 1×1 k-points and a cutoff of 540 eV", "not_searched": ["The layer leaves no site for addition of the face's O–H to its tmm ligand and its Ru."], "whole_molecule": {"held_by": "no bond or hydrogen bond, going by distances", "shortest_distances_Å": {"its H to the face's Si": 3.02}, "height_of_its_Ru_above_the_undisturbed_layer's_highest_heavy_atom_Å": 1.3, "bader_charge_of_the_bound_molecule_e": 0.02, "binding_energy_eV": {"r²SCAN+rVV10": -0.54, "rev-vdW-DF2": -0.47, "optB88-vdW": -0.69, "HSE06-D3(BJ)": -0.59, "ωB97M-V": -0.57, "spread": "0.22 eV (41%)"}, "vibrations": "estimated", "desorption": {"log10_rate_constant_per_second": {"r²SCAN+rVV10": [12.5, "at once", "at once"], "rev-vdW-DF2": ["at once", "at once", "at once"], "optB88-vdW": [10.6, 12.0, 12.9], "HSE06-D3(BJ)": [11.9, 13.0, "at once"], "ωB97M-V": [12.1, "at once", "at once"]}}}, "other_reactions": [{"equation": "[CHO₂]* + Ru(tmm)(CO)₃ → [CHO₂]Ru(tmm)(CO)₂* + CO, where the inhibitor's group is in square brackets", "doubts": ["Some of these results are doubtful; see the notes after them."], "r²SCAN+rVV10": {"reaction_energy_with_the_by_product_in_the_gas_eV": 1.24}, "notes_on_the_results": {"doubts": ["Its saddle wasn't followed down to the reactants and the products."]}}]}}, "precursor_on_a_layer_with_one_molecule_missing": {"Ru(0001)": {"note": "These take the layer as given, though r²SCAN+rVV10 doesn't show it to stay at 150 or 250 or 350 °C.", "cell": "1.57 nm², with 144 atoms in the slab and its layer, 2×2 k-points and a cutoff of 540 eV", "doubts": ["Some of these results are doubtful; see the notes after them."], "whole_molecule": {"held_by": "bonding of its O to the face's Ru", "shortest_distances_Å": {"its O to the face's Ru": 2.2}, "height_of_its_Ru_above_the_undisturbed_layer's_highest_heavy_atom_Å": 2.6, "bader_charge_of_the_bound_molecule_e": -0.03, "binding_energy_eV": {"r²SCAN+rVV10": -0.84, "rev-vdW-DF2": -0.54, "optB88-vdW": -0.78, "spread": "0.30 eV (36%)"}, "vibrations": "estimated", "desorption": {"log10_prefactor_per_second_at_250_C": 17.6, "log10_rate_constant_per_second": {"r²SCAN+rVV10": [7.8, 9.7, 10.9], "rev-vdW-DF2": [11.3, 12.5, "at once"], "optB88-vdW": [8.5, 10.2, 11.4], "spread": [3.5, 2.8, null]}}}, "other_reactions": [{"equation": "Ru(tmm)(CO)₃ → C₇H₅O₃Ru* + H*, by C–H scission", "doubts": ["Some of these results are doubtful; see the notes after them."], "r²SCAN+rVV10": {"reaction_energy_eV": 0.75}, "notes_on_the_results": {"doubts": ["Its saddle wasn't followed down to the reactants and the products.", "The search moved inhibitors by up to 2.3 Å across the face, and the energies include that. No barrier to those moves was calculated, so the layer may block more than this shows."]}}], "notes_on_the_results": {"doubts": ["The search moved inhibitors by up to 1.9 Å across the face, and the energies include that. No barrier to those moves was calculated, so the layer may block more than this shows."]}}, "SiO₂": {"cell": "1.45 nm², with 111 atoms in the slab and its layer, 1×1 k-points and a cutoff of 540 eV", "whole_molecule": {"held_by": "no bond or hydrogen bond, going by distances", "shortest_distances_Å": {"its H to an inhibitor's O": 2.6}, "height_of_its_Ru_above_the_undisturbed_layer's_highest_heavy_atom_Å": 1.2, "bader_charge_of_the_bound_molecule_e": 0.0, "binding_energy_eV": {"r²SCAN+rVV10": -0.6, "rev-vdW-DF2": -0.46, "optB88-vdW": -0.74, "HSE06-D3(BJ)": -0.59, "ωB97M-V": -0.63, "spread": "0.28 eV (47%)"}, "vibrations": "estimated", "desorption": {"log10_prefactor_per_second_at_250_C": 17.6, "log10_rate_constant_per_second": {"r²SCAN+rVV10": [11.8, 12.9, "at once"], "rev-vdW-DF2": ["at once", "at once", "at once"], "optB88-vdW": [10.1, 11.5, 12.5], "HSE06-D3(BJ)": [11.9, 13.0, "at once"], "ωB97M-V": [11.3, 12.5, "at once"]}}}, "fastest_reaction_by_r²SCAN+rVV10_at_250_C": {"equation": "[CHO₂]* + Ru(tmm)(CO)₃ → [CHO₂]Ru(tmm)(CO)₂* + CO, where the inhibitor's group is in square brackets", "doubts": ["Some of these results are doubtful; see the notes after them."], "sort": "an attack at a lone pair of the inhibitor's O", "lengths_at_its_top_Å": {"Ru–C, parting": 2.68, "Ru–O, forming": 2.66}, "reaction_energy_with_the_by_product_in_the_gas_eV": {"r²SCAN+rVV10": 0.84, "rev-vdW-DF2": 0.95, "optB88-vdW": 0.62, "HSE06-D3(BJ)": 0.82, "ωB97M-V": 0.56, "spread": "0.39 eV (46%)"}, "desorption_barrier_of_the_by_product_eV": {"r²SCAN+rVV10": 0.16, "rev-vdW-DF2": 0.14, "HSE06-D3(BJ)": 0.17, "ωB97M-V": 0.15}, "vibrations": "estimated", "log10_prefactor_per_second_at_250_C": 13.3, "notes_on_the_results": {"doubts": ["Its saddle wasn't followed down to the reactants and the products."]}}, "other_reactions": [{"equation": "O–H* + Ru(tmm)(CO)₃ → O–Ru(CO)₃(tmm·H)*", "notes_on_the_results": {"doubts": ["At 250 °C its product mostly falls back."]}}, {"equation": "Ru(tmm)(CO)₃ → Ru(tmm)(CO)₂* + CO", "r²SCAN+rVV10": {"reaction_energy_with_the_by_product_in_the_gas_eV": 1.33}}]}}, "comparison": {"about": "These are calculated steps on ideal slabs, and no forecast of whether or where a film grows, even where the methods agree. A rule that we built on such steps called 22 of 50 published cases of selective deposition rightly (44%), where always saying “no selectivity” gets 25. What follows comes from the same states as the rates above. The precursor's uptake is how often an empty site gains it for at least a second. Where the bound molecule stays that long, every collision is assumed to count, less any that a calculated saddle before that state turns back. Otherwise it's the collisions times the chance of its likeliest reaction that leaves its central atom there. It has a range where a product can fall back or carry that atom off, or where the whole molecule, if it ignored its neighbours, would fill most sites but leaves within a second, as the further step that uses that state up takes a second or no time. Where r²SCAN+rVV10 has a by-product leave within that second, its calculated exit is the further step, and gives no range. By our own criterion the inhibitor stays where a lone molecule takes the layer's form within 100 s at 100 Pa, and then can't return to the gas within a second. A form that loses an H to a metal, or an acidic one to a bare metallic nitride's N or a metal's adsorbed O (whose hop to the metal is assumed), stays instead unless it's over 0.2 eV uphill in free energy, with that H adsorbed or gone as H₂ at 0.1 Pa, and always where we lack the H's energy. The layer is then taken to be complete, unless heat removes one of its molecules, or takes one over the top of a scission on a metal (other than a β hydrogen's), within a second, which may only thin it, and the precursor then has no rate. Nor has it where a form that wouldn't last crosses such a top, or loses one of two fragments other than H, sooner than it returns to the gas. Otherwise, where no form stays the surface is taken to be clean, though a few molecules may still break there, and where only another form does, whose layer wasn't calculated, the precursor has no rate. A layer is full by our own cut-off on what a further molecule gains, and a missing molecule's site is as it was before the inhibitor came. Further bonds, cross-links and reactions of a molecule's leftover ligands are left out, and only a few sorts of loss were searched. A form that has given off a by-product is assumed not to return, though on a hydroxylated oxide it might, by taking a neighbouring OH's proton.", "the_inhibitor's_fate": {"Ru(0001)": {"r²SCAN+rVV10": ["thins or decomposes", "thins or decomposes", "thins or decomposes"], "rev-vdW-DF2": ["thins or decomposes", "thins or decomposes", "thins or decomposes"]}, "SiO₂": {"note": "These leave out its decomposition, which has no calculated rate.", "r²SCAN+rVV10": ["stays but may not fill its layer", "stays but may not fill its layer", "stays but may not fill its layer"], "rev-vdW-DF2": ["stays but may not fill its layer", "stays but may not fill its layer", "stays but may not fill its layer"], "optB88-vdW": ["stays but may not fill its layer", "stays but may not fill its layer", "stays but may not fill its layer"], "HSE06-D3(BJ)": ["stays but may not fill its layer", "stays but may not fill its layer", "stays but may not fill its layer"], "ωB97M-V": ["stays but may not fill its layer", "stays but may not fill its layer", "stays but may not fill its layer"]}}, "log10_of_the_precursor's_uptake_on_Ru(0001)_over_that_on_SiO₂": {"without the inhibitor": {"r²SCAN+rVV10": [7.6, 8.0, "7.0 to 9.6"], "rev-vdW-DF2": [8.5, "7.9 to 9.6", "7.5 to 11.0"], "optB88-vdW": [4.5, "4.7 to 6.4", "4.8 to 8.3"], "spread": [4.0, 3.3, 2.7]}}, "at_250_C": {"without the inhibitor": "By r²SCAN+rVV10, on Ru(0001) the precursor binds by 4.2 eV and stays, and is assumed to be taken up at every collision, which is an upper limit, as any barrier on its way in is left out. On Ru(0001) its bound state already has a bond far longer than in the gas, and so is partly reacted. On SiO₂ the precursor is taken up by reacting (O–H* + Ru(tmm)(CO)₃ → O–Ru(CO)₃(tmm·H)*), at about 10^-4 s⁻¹. Its calculated uptake is at least tenfold faster on Ru(0001) by all 3 methods."}}, "run_times": {"about": "Measured hours of all the calculations that this pair draws on, most of which other records share. A card is a GPU.", "programs": ["dft", "dft", "PET-MAD-S 1.6.0", "dft-python", "simple-dftd3 1.7"], "r²SCAN+rVV10": {"core_hours": 1411.82}, "rev-vdW-DF2": {"core_hours": 355.59}, "optB88-vdW": {"core_hours": 269.4}, "HSE06-D3(BJ)": {"core_hours": 60.72, "card_hours": 0.12}, "ωB97M-V": {"core_hours": 187.4, "card_hours": 0.23}, "searches, and other runs": {"core_hours": 706.2, "card_hours": 0.35}}}